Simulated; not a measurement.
{"formula": "TiFe2Ni9", "space_group": "P4/mmm", "property": "plasma frequency and Fermi velocity", "method": {"name": "r²SCAN", "program": "The DFT code and BoltzTraP2 26.3.1", "known_error": "In our tests on 28 metals, its plasma frequencies missed the measured ones by 13% in the median and were mostly too high, most of all in the magnets Fe and FeSn, at 1.7 and 2.6 times the measured."}, "notes": ["BoltzTraP2 interpolated the bands from 980 irreducible k-points. The sums over the Fermi surface are at 300 K, without spin–orbit coupling. The plasma frequency is Drude's, unscreened. All electrons are taken to have one mean free path λ, which isn't calculated. Correlations that make electrons heavier are left out.", "These are the figures of the magnetic order that is given, and can change much with that order.", "The remaining notes are on the crystal's structure and ground state.", "r²SCAN puts the magnetic metals Cr, Fe and Co too low in energy beside many of their compounds, so one that has been made can seem unstable, most of all where that element is among its competing phases.", "r²SCAN can give a metal moments that are too large, or that the real one lacks, and can choose the wrong order."], "caution": "The crystal's structure or ground state is in some doubt; see the notes after the results.", "values": {"plasma_frequency_eV": 3.57, "rms_fermi_velocity_1e5_m_per_s": 2.89, "resistivity_times_mean_free_path_1e-16_ohm_m2": 15.3, "lowest_plasma_frequency_eV": 2.81, "highest_plasma_frequency_eV": 3.9, "resistivity_times_mean_free_path_along_best_axis_1e-16_ohm_m2": 13.0, "resistivity_times_mean_free_path_along_worst_axis_1e-16_ohm_m2": 23.5, "spin_polarisation_of_current_percent": 37}, "structure": {"cell": {"a": 3.535, "c": 10.611}, "sites": [["Ti", "1a", 0, 0, 0], ["Fe", "2g", 0, 0, 0.3365], ["Ni", "1c", 0.5, 0.5, 0], ["Ni", "2e", 0, 0.5, 0.5], ["Ni", "2h", 0.5, 0.5, 0.3348], ["Ni", "4i", 0, 0.5, 0.1711]], "relaxed_in": "r²SCAN", "starting_structure": "a calculated one from the Alexandria database"}, "ground_state": {"method": "r²SCAN", "program": "dft", "energy_above_hull_meV_per_atom": 22, "magnetic_order": "ferromagnetic", "kind_of_order_is_decided_in_this_method": false}, "notes_on_the_results": {"notes": ["The plasma frequency is 3.90 eV in the ab plane and 2.81 along c, with a root mean square of 3.57.", "The resistivity times λ is 13.0 × 10⁻¹⁶ Ω m² in the ab plane and 23.5 along c, with a harmonic mean of 15.3.", "The mean plasma frequency is 2.96 eV for the majority spin and 2.00 eV for the minority spin, which add in squares. In these sums the two spins have 0.12 and 0.52 states per eV and atom, with root-mean-square velocities of 5.46 and 1.80 × 10⁵ m/s. With one relaxation time, the current's spin polarisation is 37%, in favour of the majority spin.", "The remaining notes are on the crystal's structure and ground state.", "The magnetic order is undecided, since the lowest states are too close to rank with confidence."]}, "run_times": {"this_property": ["r²SCAN single point with band energies, 10 runs (12 atoms, 784 k-points, spin-polarised): from 20 s (bands at 72 k-points) to 49 s (bands at 320 k-points) on 16 vCPUs (AMD EPYC), summing to 5.3 min.", "BoltzTraP2, band interpolation and Boltzmann transport, 4 runs (12 atoms, 21 bands): from 14 s (72 irreducible k-points) to 27 s (980 irreducible k-points) on 4 vCPUs (AMD EPYC), summing to 72 s.", "Together these used 90 vCPU-minutes."]}}